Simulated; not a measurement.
{"step": "NH2N* → NHN* + H*", "face": "Ru(10-15)", "about": "Part of a network of reactions for the thermal atomic layer deposition of Ru on itself. The slab was cut from the crystal at rev-vdW-DF2's lattice (a = 2.711, c = 4.276 Å), and is 7.2 Å thick, with its lowest 50% of atoms held. It has narrow (0001) terraces, between steps of both close-packed sorts. In rev-vdW-DF2's tests of this slab with Cl, CO and an adatom, a finer k-mesh than the energies' moved an energy of adsorption by up to 0.01 eV (0.6%), a wider cell (where the site was the same) by 0.01 eV (0.6%), and more held layers by 0.13 eV (7.0%), where the percentages are of those energies' mean size.", "method": "Plane-wave PAW DFT in our DFT code. rev-vdW-DF2 made the structures and vibrations, from starts that learned potentials proposed, and r²SCAN+rVV10, optB88-vdW and RPBE are single points on those structures. optB88-vdW is close kin to rev-vdW-DF2, so their agreement shows little, and RPBE has no dispersion, so it binds large fragments too weakly. A star marks what is adsorbed. Each fragment is alone in its cell on a clean face, where a film that grows is crowded and rough. Energies are electronic, with no zero-point energy unless they say so. The slab is Ru80, with its lowest 40 atoms held, in a cell of 1.35 nm² by 22.5 Å, with a dipole correction. Its k-mesh is 2×2 shifted for structures and 3×3 for energies, which are extrapolated from a Gaussian smearing of 0.2 eV. Each energy had a search for lower electronic states. rev-vdW-DF2's also tested for a magnet, and the other methods have spin only where it found one. Wavenumbers are with the slab held still, so by the reduced mass the stretch of a bond to one of its atoms is too low, by up to about half where that atom is much the lighter. Reactants and products are each at their lowest found, and apart, from runs that aren't among those timed here. Atoms count as bonded within 1.22 times the sum of their covalent radii plus 0.1 Å, and hollows of different stacking aren't told apart.", "search": "The learned potential PET-MAD began 18 scans and 40 guesses with the bonds half made, and refined the lowest, which it also tried at 24 other places. Another learned potential climbed from 32 copies of the lowest tops. DFT tried 2 of the lowest paths, and a lower one may exist. Moves between sites and conformers are taken to be faster than the step. One calculator jumped between all these structures, which is the likely cause of any warning on its trajectory's energy.", "known_errors": ["Against 15 barriers of small molecules on Ru, Rh, Ir and NiAl, derived from measurements (three are those of functionals that match molecular beams, one of them RPBE), the mean absolute error was 0.41 eV (46% of the mean size) in rev-vdW-DF2, 0.50 (55%) in r²SCAN+rVV10, 0.35 (39%) in optB88-vdW and 0.16 (18%) in RPBE. On average rev-vdW-DF2 put the 7 from the gas 0.56 eV (77%) too low, the 5 splittings on the surface 0.29 eV (31%) too low and the 3 recombinations 0.28 eV (22%) too high. In rev-vdW-DF2, 29 differences between them of over 0.2 eV (0.87 on average) were 58% off, and 86% had the right sign. So rev-vdW-DF2 missed our pass mark (0.2 eV and 25%, with differences under 50% off and 85% right in sign). RPBE met it. Trends between faces are barely tested. No measured case had a halogen, a precursor or a large ligand, or was on Mo or a silicide.", "A random 162 steps were searched again on PET-MAD alone, about three times as hard and from another seed. In rev-vdW-DF2 its top was over 0.1 eV lower (about 14% of a typical barrier) in 24, and that much higher in 11. Only 10 of the lower ones were converged saddles that lead to the products, and those were at most 0.5 eV lower.", "As a test of the program alone, VASP made r²SCAN+rVV10 single points on the same structures for 1099 steps of smaller fragments without spin. Its barriers differed from our DFT code's by a mean 0.004 eV (0.6% of their mean size), and by at most 0.03."], "outcome": "The top is a saddle that was converged on DFT's forces, with a negative curvature along its mode. DFT relaxations from its two sides gave the structures before and after it. Those could stop at 0.05 eV/Å, so either may be a shelf and no true minimum.", "top_above_the_reactants_eV": {"rev-vdW-DF2": 0.67, "r²SCAN+rVV10": 0.68, "optB88-vdW": 0.71, "RPBE": 0.74, "range": "0.07 eV, 10% of their mean size (0.04 eV without RPBE)"}, "reaction_energy_eV": {"rev-vdW-DF2": -0.84, "r²SCAN+rVV10": -0.93, "optB88-vdW": -0.81, "RPBE": -0.81, "range": "0.12 eV, 14% of their mean size (0.12 eV without RPBE)", "signs": "agree"}, "rates": {"about": "By transition-state theory, at kT/h over the highest in free energy of the top and the two sides, with no tunnelling, diffusion or count of equivalent paths. Where two fragments meet, a constant is per site, and is to be multiplied by both coverages. The adsorbate's atoms vibrate harmonically on a rigid slab, with imaginary modes and those under 50 cm⁻¹ raised to that, which understates the entropy of what is loosely bound.", "°C": [200, 300, 400], "forward": {"rev-vdW-DF2_zero_point_change_to_the_top_eV": -0.18, "rev-vdW-DF2_prefactor_over_the_top_at_300_°C_per_s": "5.9e+12", "log10_rate_constant_per_s": {"rev-vdW-DF2": [7.5, 8.5, 9.2], "r²SCAN+rVV10": [7.5, 8.4, 9.1], "optB88-vdW": [7.1, 8.2, 8.9], "RPBE": [6.8, 7.9, 8.7], "range": [0.7, 0.6, 0.5], "range_without_RPBE": [0.4, 0.3, 0.3]}}, "backward": {"rev-vdW-DF2_zero_point_change_to_the_top_eV": -0.02, "rev-vdW-DF2_prefactor_over_the_top_at_300_°C_per_s": "9.1e+12", "log10_rate_constant_per_s": {"rev-vdW-DF2": [-2.9, -0.1, 1.9], "r²SCAN+rVV10": [-3.9, -1.0, 1.1], "optB88-vdW": [-3.0, -0.2, 1.8], "RPBE": [-3.2, -0.4, 1.6], "range": [1.0, 0.9, 0.8], "range_without_RPBE": [1.0, 0.9, 0.8]}}}, "in_rev-vdW-DF2": {"apart": {"NH2N*": "N to 4 Ru; N to 1 Ru", "H*": "H to 2 Ru", "NHN*": "N to 3 Ru; N to 2 Ru"}, "along_the_path": {"before": {"eV_against_the_top_on_the_structures_mesh": -0.64, "parting_N2–H4_Å": 1.03, "bonded": "N to 3 Ru; N to 1 Ru"}, "top": {"eV_against_the_top_on_the_structures_mesh": 0.0, "parting_N2–H4_Å": 1.41, "bonded": "N to 3 Ru; N to 2 Ru; H to 1 Ru"}, "after": {"eV_against_the_top_on_the_structures_mesh": -1.5, "parting_N2–H4_Å": 2.99, "bonded": "N to 3 Ru; N to 2 Ru; H to 2 Ru"}}, "at_the_top": {"bonds_to_the_slab_Å": {"N1–Ru(s)": [2.01, 2.02, 2.04], "N2–Ru(s)": [2.18, 2.37], "H4–Ru(s)": [1.74]}, "own_bonds_Å": {"N1–N2": 1.42, "N2–H3": 1.03}, "bader_charge_e": -0.8, "bader_charges_e": {"N1": -0.66, "N2": -0.61, "H3": 0.4, "H4": 0.08}, "work_function_eV": {"clean": 4.87, "with_it": 4.62}, "d_band_centre_of_the_bonded_atoms_when_clean_eV": -1.45, "largest_move_of_a_slab_atom_Å": 0.12, "wavenumbers_cm-1": "1216i 233 330 393 456 523 710 772 889 1199 1566 3269", "structure_Å": "N1 0.00 0.00 -0.09; N2 1.05 0.02 0.86; H3 0.70 -0.28 1.79; H4 1.30 1.37 1.17; Ru(s) 0.15 1.45 -1.48; Ru(s) 0.46 -1.37 -1.49; Ru(s) -1.95 -0.20 -0.64; Ru(s) 2.44 1.67 -0.09; Ru(s) 2.69 -1.05 -0.10"}}, "run_times": ["a search for a fragment's poses with the learned potential PET-MAD (84 atoms): 241 s on 16 vCPUs (AMD EPYC).", "a search for a step's saddles with the learned potential PET-MAD (84 atoms): 339 s on 16 vCPUs (Intel Xeon).", "rev-vdW-DF2 search for a saddle and its ends in our DFT code, with the learned potential PET-MAD choosing the steps (84 atoms): 833 s on 16 vCPUs (AMD EPYC).", "rev-vdW-DF2 relaxation of a slab in our DFT code (80 atoms): 45 s on 16 vCPUs (AMD EPYC).", "rev-vdW-DF2 single point on a slab in our DFT code, with a search for lower electronic states, 3 runs (80 to 84 atoms): 29 to 940 s each on 16 vCPUs (AMD EPYC, Intel Xeon).", "r²SCAN+rVV10 single point on a slab in our DFT code, with a search for lower electronic states, 2 runs (80 to 84 atoms): 156 to 209 s each on 16 vCPUs (AMD EPYC).", "optB88-vdW single point on a slab in our DFT code, with a search for lower electronic states, 2 runs (80 to 84 atoms): 51 to 54 s each on 16 vCPUs (AMD EPYC).", "RPBE single point on a slab in our DFT code, with a search for lower electronic states, 2 runs (80 to 84 atoms): 37 to 62 s each on 16 vCPUs (AMD EPYC, Intel Xeon).", "searches for saddles and their ends with a learned potential, and not DFT (84 atoms): 18 s on one shared H100.", "rev-vdW-DF2 force constants of an adsorbate by finite differences in our DFT code (84 atoms): 445 s on 16 vCPUs (AMD EPYC)."]}